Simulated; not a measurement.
{"formula": "CsVF4", "space_group": "P2/c", "property": "band gap and magnetic moments under pressure", "method": {"name": "r²SCAN+U (U = 1 eV on V), from cells of slightly less and more volume with the shape and atoms relaxed, at 0 K", "program": "dft", "known_error": "In our tests of r²SCAN on nine mostly stiff crystals without moments, the gap's dE/d ln V was on average 1.0 eV from the measured one and its dE/dP 7 meV per GPa, though a soft crystal's error per GPa can be many times that, and those tests say nothing of a magnet's slopes."}, "notes": ["The remaining notes are on the crystal's structure and ground state.", "In our tests on five chlorides and bromides, the gap in r²SCAN with a U was up to 1.5 eV too narrow. We have tested no fluoride, whose gap may be several eV too narrow.", "r²SCAN+U can choose the wrong magnetic order, or give one to a crystal that really has none.", "With a U, an order of the d orbitals can distort a crystal far more than it really does."], "caution": "Some of these results are doubtful; see the notes after them.", "structure": {"cell": {"a": 7.757, "b": 6.568, "c": 10.971, "beta": 134.73}, "sites": [["Cs", "2e", 0, 0.4513, 0.25], ["Cs", "2f", 0.5, 0.5194, 0.25], ["V", "2a", 0, 0, 0], ["V", "2d", 0.5, 0, 0], ["F", "4g", 0.014, 0.2845, 0.9848], ["F", "4g", 0.2066, 0.0284, 0.2451], ["F", "4g", 0.2952, 0.0439, 0.5402], ["F", "4g", 0.4552, 0.2841, 0.987]], "relaxed_in": "r²SCAN+U (U = 1 eV on V)", "starting_structure": "a calculated one from the Materials Project"}, "values": {"gap_slope_with_pressure_meV_per_GPa": -4.0, "gap_slope_with_log_volume_eV": 0.16, "least_direct_gap_slope_with_log_volume_eV": 0.13, "log_moment_slope_with_log_volume": 0.04, "hydrostatic_bulk_modulus_GPa": 39.6}, "ground_state": {"method": "r²SCAN+U", "program": "dft", "energy_above_hull_meV_per_atom": 0, "band_gap_eV": 1.86, "magnetic_order": "antiferromagnetic", "kind_of_order_is_decided_in_this_method": false}, "notes_on_the_results": {"notes": ["With 2% less and more volume (steps of 0.02 in ln V), and the shape and atoms relaxed, in the same magnetic order, the pressure changes by +0.84 and −0.74 GPa, which is a bulk modulus of 39.6 GPa. Each 1% of volume changes a by 0.35%, b by 0.32% and c by 0.35%, and the angles too.", "The r²SCAN+U gap changes by −3 meV when squeezed and by +3 meV when stretched, so dE/d ln V is 0.16 eV and dE/dP is −4.0 meV per GPa.", "The least direct gap changes by −2 meV when squeezed and by +3 meV when stretched, so its dE/d ln V is 0.13 eV and its dE/dP is −3.3 meV per GPa.", "The integral of the spin density's size, which is 0.34 μB per atom, changes by −0.08% when squeezed and by +0.08% when stretched, so d ln m/d ln V is 0.04.", "A slope of under 1 eV in the volume is within the method's error, so even its sign is unsure.", "The remaining notes are on the crystal's structure and ground state.", "The crystal's structure is within 0.1 Å of space group Pmmn.", "The crystal's relaxation began in space group Pmmn with 24 atoms in the primitive cell, and didn't keep that symmetry.", "The magnetic order is undecided, since the lowest states are too close to rank with confidence."]}, "run_times": {"this_property": ["r²SCAN+U relaxation in a fixed cell, 9 runs (48 atoms, 60 k-points, spin-polarised): from 2.4 min (2 steps) to 6.0 min (6 steps) on 16 vCPUs, summing to 40 min.", "r²SCAN+U single point with band energies, 3 runs (48 atoms, 60 k-points, spin-polarised): from 54 s (bands at 22 k-points) to 81 s (bands at 40 k-points) on 16 vCPUs (AMD EPYC), summing to 3.5 min.", "Together these used 12 vCPU-hours."]}}